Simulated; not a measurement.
{"formula": "Cu2GeS3", "space_group": "Cc", "property": "the elastic constants, and the bulk, shear and Young's moduli, in HSE06", "method": {"name": "small strains in HSE06, starting from the crystal as relaxed in HSE06", "program": "dft", "run_in": "HSE06", "as_run": ["The DFT code strained the relaxed crystal in HSE06. Its stresses are corrected for a coarse k-mesh by runs of r²SCAN."], "in_general": "The crystal is relaxed in HSE06, with D3 dispersion if its ground state is in HSE06+D3 or has layers, chains or molecules, and strained slightly along each independent direction, in its magnetic order. Each cell's atoms are relaxed on a coarse k-mesh, and r²SCAN's change of stress on a fine one corrects for that, except in magnetic, correlated or nearly gapless insulators. The moduli are Hill's means at 0 K. The DFT code relaxes the crystal and each strained cell's atoms, and gives the stresses. Our own scripts combine them and fit the constants."}, "notes": ["The DFT code strained the relaxed crystal in HSE06. Its stresses are corrected for a coarse k-mesh by runs of r²SCAN."], "values": {"bulk_modulus_in_HSE06_in_GPa": 73, "shear_modulus_in_HSE06_in_GPa": 35, "Young's_modulus_in_HSE06_in_GPa": 91}, "structure": {"cell": {"a": 6.461, "b": 11.328, "c": 6.449, "beta": 108.5}, "sites": [["Cu", "4a", 0, 0.0868, 0], ["Cu", "4a", 0.0071, 0.252, 0.4992], ["Ge", "4a", 0.025, 0.4139, 0.0208], ["S", "4a", 0.3866, 0.0791, 0.1402], ["S", "4a", 0.3845, 0.2428, 0.6239], ["S", "4a", 0.3821, 0.4161, 0.1214]], "relaxed_in": "HSE06", "starting_structure": "a calculated one from the Materials Project"}, "notes_on_the_results": {"notes": ["Elastic constants in GPa (atoms relaxed under strains of about 1%, x along a and y in the plane of a and b): C₁₁ = 130, C₁₂ = 48.0, C₁₃ = 40.7, C₂₂ = 134, C₂₃ = 42.6, C₃₃ = 135, C₄₄ = 30.8, C₅₅ = 29.3, C₆₆ = 38.8, C₁₅ = 11.4, C₂₅ = −13.8, C₃₅ = −1.9, C₄₆ = −12.1.", "A polycrystal, by Hill's mean: bulk modulus 73.5 GPa, shear modulus 35.0 GPa, Young's modulus 90.7 GPa, Poisson's ratio 0.29.", "Held at the hybrid's lattice and not its own, and with its atoms relaxed, r²SCAN gives a bulk modulus of 74.1 GPa and a shear modulus of 36.5 GPa."]}, "run_times": {"this_calculation": ["r²SCAN relaxation in a fixed cell for the elastic constants, 9 runs (12 atoms, 294 k-points): from 33 s to 2.6 min (both of those: 5 steps) on 16 vCPUs, summing to 11 min.", "HSE06 relaxation in a fixed cell for the elastic constants, 8 runs (12 atoms, 36 k-points): from 21 s to 49 s (both of those: 4 steps) on 16 vCPUs, summing to 4.9 min.", "r²SCAN single point for the elastic constants, 8 runs (12 atoms, 36 k-points): 16 to 21 s each on 4 vCPUs (AMD EPYC), summing to 2.6 min.", "r²SCAN single point for the elastic constants, 8 runs (12 atoms, 294 k-points): 9 to 28 s each on 16 vCPUs, summing to 2.5 min.", "Together these used 5.0 vCPU-hours."]}}